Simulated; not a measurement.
{"formula": "OsSi2", "space_group": "C2/m", "property": "plasma frequency and Fermi velocity", "method": {"name": "r²SCAN", "program": "The DFT code and BoltzTraP2 26.3.1", "known_error": "In our tests on 28 metals, its plasma frequencies missed the measured ones by 13% in the median and were mostly too high, most of all in the magnets Fe and FeSn, at 1.7 and 2.6 times the measured."}, "notes": ["BoltzTraP2 interpolated the bands from 1909 irreducible k-points. The sums over the Fermi surface are at 300 K, without spin–orbit coupling. The plasma frequency is Drude's, unscreened. All electrons are taken to have one mean free path λ, which isn't calculated. Correlations that make electrons heavier are left out.", "The remaining notes are on the crystal's structure and ground state.", "A real form can lie above another if it is made at high pressure or temperature. DFT can also misrank two forms, as r²SCAN puts rutile above anatase, and hcp Co above bcc."], "caution": "Some of these results are doubtful; see the notes after them.", "structure": {"cell": {"a": 8.643, "b": 2.997, "c": 7.485, "beta": 118.93}, "sites": [["Os", "4i", 0.1552, 0, 0.2022], ["Si", "4i", 0.1421, 0, 0.5282], ["Si", "4i", 0.394, 0, 0.101]], "relaxed_in": "r²SCAN", "starting_structure": "a calculated one from the Materials Project"}, "values": {"plasma_frequency_eV": 1.05, "rms_fermi_velocity_1e5_m_per_s": 2.47, "resistivity_times_mean_free_path_1e-16_ohm_m2": 116, "lowest_plasma_frequency_eV": 0.7, "highest_plasma_frequency_eV": 1.42, "resistivity_times_mean_free_path_along_best_axis_1e-16_ohm_m2": 67.4, "resistivity_times_mean_free_path_along_worst_axis_1e-16_ohm_m2": 234}, "ground_state": {"method": "r²SCAN", "program": "dft", "energy_above_hull_meV_per_atom": 72, "magnetic_order": "none"}, "notes_on_the_results": {"notes": ["The plasma frequency is 1.42 eV along c, 0.89 along b and 0.70 normal to the bc plane, with a root mean square of 1.05. On their own k-mesh, these sums have 0.098 states per eV and atom at the Fermi level.", "The resistivity times λ is 67.4 × 10⁻¹⁶ Ω m² along c, 150 along b and 234 normal to the bc plane, with a harmonic mean of 116.", "In this method it has few carriers, whose number rests on a slight overlap of the bands, so these figures are only rough.", "The remaining notes are on the crystal's structure and ground state.", "The crystal lies 72 meV per atom above another structure of this formula, one from the Materials Project in space group Cmce.", "The ground state's bands, in r²SCAN, touch or overlap only slightly, and that functional can close a real gap."]}, "run_times": {"this_property": ["r²SCAN single point with band energies (6 atoms, 540 k-points, bands at 262 k-points): 14 s on 4 vCPUs (AMD EPYC).", "r²SCAN single point with band energies, 4 runs (6 atoms, 540 k-points): from 6 s (bands at 320 k-points) to 15 s (bands at 1,909 k-points) on 16 vCPUs (AMD EPYC), summing to 37 s.", "BoltzTraP2, band interpolation and Boltzmann transport, 3 runs (6 atoms, 2 bands): from 4 s (262 irreducible k-points) to 26 s (1,909 irreducible k-points) on 4 vCPUs (AMD EPYC), summing to 36 s.", "Together these used 13 vCPU-minutes."]}}